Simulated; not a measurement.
{"formula": "Cu3Co9O16", "space_group": "C222", "property": "relaxed structure and formation energy", "method": {"name": "r²SCAN+U (U = 2.3 eV on Co)", "program": "dft", "known_error": "On oxides and halides with a U in our tests, it missed measured formation enthalpies by 0.03 eV per atom and volumes by 1% on average. Its competing phases and elements may have used any of our builds. Put on one zero, their energies agreed within 0.13 meV per atom in nine of ten, but about one magnetic run in fifty ended in another state."}, "notes": ["The hull is built from a list of measured and predicted phases of these elements, in the same method. Most of those were relaxed by a learned potential and then loosely by DFT, which in a few left the potential's cell as it was.", "The energies of the metals with a U, and of O₂, F₂ and Cl₂, each have a shift that is fitted to measured formation enthalpies.", "A label such as Cu1 counts that element's sites, in the structure's order.", "The formation energy is relative to fcc Cu, Co's fitted energy and O₂'s fitted energy.", "r²SCAN binds monovalent Cu in oxides too weakly against divalent Cu and the metal, by about 0.1 eV for each Cu atom in our test against measurement. So it makes Cu₂O unstable against CuO and Cu, though the real one is stable.", "Its gap is called direct or indirect in the zone of the magnetic cell, which is twice as large as the crystal's primitive cell and folds its bands.", "r²SCAN+U can choose the wrong magnetic order, or give one to a crystal that really has none."], "caution": "Some of these results are doubtful; see the notes after them.", "structure": {"cell": {"a": 7.64, "b": 8.244, "c": 8.246}, "sites": [["Cu", "2a", 0, 0, 0], ["Cu", "4k", 0.25, 0.25, 0.75], ["Co", "2c", 0.5, 0, 0.5], ["Co", "8l", 0.1257, 0.3754, 0.1248], ["Co", "8l", 0.1241, 0.1256, 0.3746], ["O", "8l", 0.1238, 0.3939, 0.8939], ["O", "8l", 0.1248, 0.106, 0.6059], ["O", "8l", 0.1303, 0.3576, 0.3567], ["O", "8l", 0.1253, 0.1444, 0.1436]], "relaxed_in": "r²SCAN+U (U = 2.3 eV on Co)", "before_relaxation": {"source": "a calculated one from the Materials Project", "space_group": "C222", "cell": {"a": 8.151, "b": 8.281, "c": 8.205}, "sites": [["Cu", "2a", 0, 0, 0], ["Cu", "4k", 0.25, 0.25, 0.751], ["Co", "2c", 0.5, 0, 0.5], ["Co", "8l", 0.1247, 0.3755, 0.1228], ["Co", "8l", 0.1257, 0.126, 0.3724], ["O", "8l", 0.112, 0.3915, 0.8909], ["O", "8l", 0.1169, 0.1127, 0.6133], ["O", "8l", 0.1331, 0.3633, 0.3592], ["O", "8l", 0.1385, 0.1423, 0.1361]]}}, "values": {"formation_energy_eV_per_atom": -1.152, "energy_above_hull_meV_per_atom": 17, "band_gap_eV": 0.61, "gap_is_direct": false, "least_direct_gap_eV": 0.63, "density_g_per_cm3": 6.25, "volume_Å3_per_atom": 9.27, "magnetic_order": "antiferromagnetic", "kind_of_order_is_decided_in_this_method": true, "net_moment_μB_per_formula_unit": 0.0, "dimensions_of_bonding": 3, "is_polar": false, "nearest_neighbours_Å": {"Co–O": 1.89, "Cu–O": 1.93}, "neighbours": {"Cu1 and Cu2": "4 O at 1.93 Å [CuO₄ tetrahedron, angles 104 to 121°]", "Co1": "4 O at 1.94 Å [CoO₄ tetrahedron, angles 105 to 118°]", "Co2 and Co3": "6 O at 1.89 to 1.92 Å [CoO₆ octahedron, angles 80 to 99°]", "O1, O2 and O4": "3 Co at 1.91 to 1.92 Å and 1 Cu at 1.93 Å", "O3": "4 Co (1 at 1.89, 2 at 1.92 and 1 at 1.94 Å)"}, "shortest_distances_of_other_pairs_Å": {"Co–Co": 2.81, "Cu–Co": 3.21, "Cu–Cu": 3.48}, "lowest_mixture_of_other_formulas": [{"formula": "Co3O4", "space_group": "Fd-3m", "share_of_atoms": 0.75, "formation_energy_eV_per_atom": -1.309, "structure_is_from": "the Materials Project"}, {"formula": "Cu3O4", "space_group": "P2_1/c", "share_of_atoms": 0.25, "formation_energy_eV_per_atom": -0.753, "structure_is_by_analogy": true}], "energy_above_that_mixture_meV_per_atom": 17}, "notes_on_the_results": {"notes": ["DFT reaches this structure both by itself and after a learned potential has taken the relaxation's first steps. No distortion of lower symmetry was looked for, except any that an order of spins or orbitals brings, so the crystal may be unstable against one.", "Through its 4 O, each Cu shares corners with 12 Co. Through its 4 O, Co1 shares corners with 12 Co (Co–O–Co 115 to 123°). Through its 6 O, Co2 shares edges with 6 Co, and corners with 5 Cu and 1 Co (Co–O–Co 123°). Through its 6 O, Co3 shares edges with 6 Co, and corners with 4 Cu and 2 Co (Co–O–Co 115 to 123°).", "By learned potentials' estimate, a mixture with Cu₅Co₁₉O₃₂ (structure by analogy, space group R3m), which is not calculated here, lies about 3 meV per atom below the lowest calculated mixture of competing phases. That is too little for an estimate to count, so the energy above the hull may be too low. The estimate rests on a structure that a learned potential relaxed, and DFT didn't.", "Another structure of this formula, one from the Materials Project in space group C222 too, with much the same sites, lies 7 meV per atom above the crystal.", "In its magnetic order, a distortion strains the crystal by up to 0.2% and shifts atoms by up to 0.02 Å, which is averaged out in the structure that is given. Before that averaging, Cu2 has 4 O (3 at 1.93 and 1 at 1.95 Å).", "Occupations of the d shells' natural orbitals, out of 1 for each spin, with U = 2.3 eV on Co: Co1, majority 0.99 × 4, 0.98 and minority 0.98 × 2, 0.13, 0.10 × 2; Co2, majority 0.99 × 2, 0.98, 0.34, 0.33 and minority 0.99 × 2, 0.98, 0.34, 0.32; Co3, 0.99 × 2, 0.98, 0.34, 0.33 in both spins.", "The electrons with a U may settle in several states, and this is the lowest that a search found in this cell.", "The crystal has moments on Cu, which has no U, and in our tests on such compounds the gap in r²SCAN+U was typically a third of HSE06's."]}, "run_times": {"relaxation_and_ground_state": ["The learned potential PET-OMat, first guess at the structure, which DFT may not use (28 atoms): 13 s on 4 vCPUs (AMD EPYC).", "r²SCAN+U single point, with its SCF unconverged, 3 runs (28 atoms, 32 k-points, spin-polarised): 4.9 to 6.5 min each on 4 vCPUs (AMD EPYC), summing to 17 min.", "r²SCAN+U single point, 3 runs (28 atoms, 32 k-points, spin-polarised): 4.3 to 6.8 min each on 16 vCPUs (AMD EPYC), summing to 16 min.", "r²SCAN+U single point (28 atoms, 72 k-points, light settings): 67 s on 4 vCPUs (AMD EPYC).", "r²SCAN+U search for the lowest filling of the orbitals, 3 runs (28 atoms, spin-polarised, light settings): from 20 min (16 k-points) to 22 min (8 k-points) on 4 vCPUs (AMD EPYC), summing to 64 min.", "r²SCAN+U search for the lowest filling of the orbitals (56 atoms, 8 k-points, spin-polarised, light settings): 75 s on 16 vCPUs (AMD EPYC).", "r²SCAN+U single point, 8 runs (28 atoms, 32 k-points, spin-polarised): 36 s to 1.8 min each on 4 vCPUs (AMD EPYC), summing to 8.7 min.", "r²SCAN+U single point, 37 runs (spin-polarised): from 19 s (28 atoms, 72 k-points, light settings) to 7.4 min (112 atoms, 24 k-points, light settings) on 16 vCPUs, summing to 55 min.", "r²SCAN+U relaxation, 6 runs (spin-polarised): from 38 s (28 atoms, 32 k-points, 7 steps) to 6.1 min (56 atoms, 45 k-points, 7 steps) on 16 vCPUs (AMD EPYC), summing to 24 min.", "r²SCAN+U single point with band energies, 3 runs (56 atoms, 84 k-points, spin-polarised): from 3.2 min (bands at 30 k-points) to 7.0 min (bands at 170 k-points) on 16 vCPUs (AMD EPYC), summing to 14 min.", "Together these used 36 vCPU-hours."]}}